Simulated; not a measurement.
{"formula": "ThSi", "space_group": "Pnma", "property": "relaxed structure and ground state", "method": {"name": "rev-vdW-DF2", "program": "VASP 6.6.1", "in_general": "The crystal is relaxed with density functional theory in VASP, a plane-wave PAW code, using rev-vdW-DF2, a nonlocal van der Waals functional, with spin. DFT starts from a learned potential's guess (PET-MAD or PET-OMat) where that lies near the starting structure, and from the starting structure too where the guess goes far. A few collinear magnetic orders are tried wherever a moment survives, and the relaxation keeps the starting symmetry unless such an order lowers it. All this is at 0 K, for perfectly ordered crystals, without zero-point energy, spin–orbit coupling or a Hubbard U. VASP gives the energies, forces and stresses, and our own optimiser moves the atoms and the cell, with the stress corrected for the finite cutoff."}, "notes": ["Thorium has no stable isotope, so this crystal is radioactive."], "structure": {"cell": {"a": 7.947, "b": 4.124, "c": 5.882}, "sites": [["Th", "4c", 0.1802, 0.25, 0.1235], ["Si", "4c", 0.0385, 0.25, 0.6294]], "relaxed_in": "rev-vdW-DF2", "starting_structure": "a measured one from the Crystallography Open Database", "before_relaxation": {"space_group": "Pnma", "cell": {"a": 7.88, "b": 4.15, "c": 5.89}, "sites": [["Th", "4c", 0.18, 0.25, 0.13], ["Si", "4c", 0.03, 0.25, 0.61]]}}, "values": {"volume_Å3_per_atom": 24.09, "density_g_per_cm3": 8.96, "formation_energy_eV_per_atom": -0.694, "band_gap_eV": 0.0, "magnetic_order": "none"}, "measured": ["Measured at an unlisted temperature: a = 7.880 Å, b = 4.150 Å and c = 5.890 Å (Jacobson et al., Journal of the American Chemical Society 78, 4850, 1956; COD 4124657). The relaxed volume is 0.1% larger. In the measured cell, the relaxed fractional coordinates put every atom within 0.14 Å of its measured place. One Si atom's 2 nearest Si in the measured crystal lie at a mean of 2.49 Å, and in the relaxed one the same atoms lie at a mean of 2.64 Å. Either the calculation or the measurement may be at fault, since published coordinates are often much less sure than the cell."], "notes_on_the_results": {"notes": ["Relaxed ThSi: space group Pnma, 8 atoms in the primitive cell, 24.09 Å³ per atom, 8.96 g/cm³", "Neighbours: Th has 7 Si at 3.04 to 3.21 Å and 6 Th (4 at 3.76 and 2 at 3.82 Å). Si has 2 Si at 2.64 Å (103° apart) and 7 Th at 3.04 to 3.21 Å.", "Formation energy: −0.694 eV per atom, from fcc Th (space group Fm-3m) and Si (space group Fd-3m).", "Magnetism: no moments. No lower state came from starting with parallel spins.", "Band gap (rev-vdW-DF2): none, so it is a metal. The density of states at the Fermi level, averaged over about 0.1 eV, is 0.64 per eV per atom."]}, "run_times": {"this_calculation": ["VASP, rev-vdW-DF2 single point, 4 runs (8 atoms): from 26 s (120 k-points, light settings) to 97 s (240 k-points) on 16 vCPUs, summing to 3.9 min.", "The learned potential PET-OMat, finite-difference Hessian to precondition DFT's relaxation (8 atoms): 9 s on 4 vCPUs (Intel Xeon).", "VASP, rev-vdW-DF2 relaxation (8 atoms, 108 k-points, 4 steps): 2.8 min on 16 vCPUs (AMD EPYC).", "VASP, rev-vdW-DF2 single point with band energies (8 atoms, 240 k-points, bands at 135 k-points): 2.6 min on 16 vCPUs (Intel Xeon).", "Together these used 2.5 vCPU-hours."]}}